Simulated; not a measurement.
{"formula": "Sc3Ni2Ga9", "space_group": "Immm", "property": "optical response and colour of a metal", "method": {"name": "r²SCAN", "program": "dft", "known_error": "In our tests on 21 metals, its reflectance near 633 nm missed the measured one by 4 percentage points in the median, but by 19 to 28 in copper, TiN and AuAl₂, and in an earlier test by 38 in VN."}, "notes": ["The spectrum is that of independent particles, without local fields or spin–orbit coupling. The free electrons' damping isn't calculated, but taken as 0.1 eV. The transitions between bands are smeared by 0.1 eV, and their lifetimes, which would smooth peaks and dips, are left out.", "A reflectance is a flat surface's at normal incidence, and the colour is that of its mirror reflection in daylight. They and ε are means over polarisations. The film is free-standing and has that mean ε, and the sunlight is AM1.5G. The sphere is far smaller than the wavelength, and a value for a range is a mean over photon energy. The dip is the lowest clear local minimum from 390 to 750 nm, and its place is only rough.", "The lowest plasmon is taken as the first energy at which ε₁ rises through zero with an ε₂ under 2, or under 5 if that zero is sharp. The strongest peak of energy loss can lie far higher. Over 8 eV ε₁ often grazes zero, so the plasmon can be many eV wide, and another zero could have counted. Its energy hasn't been tested against measurement."], "structure": {"cell": {"a": 3.989, "b": 9.581, "c": 11.695}, "sites": [["Sc", "2a", 0, 0, 0], ["Sc", "4i", 0, 0, 0.3152], ["Ni", "4h", 0, 0.2041, 0.5], ["Ga", "2d", 0.5, 0, 0.5], ["Ga", "8l", 0, 0.2851, 0.1292], ["Ga", "8l", 0, 0.3718, 0.3439]], "relaxed_in": "r²SCAN", "starting_structure": "a calculated one from the Alexandria database"}, "values": {"unscreened_plasma_energy_of_free_electrons_eV": 3.77, "least_unscreened_plasma_energy_over_polarisations_eV": 2.48, "polarisation_of_plasmon_and_onset": "along b", "lowest_plasmon_eV": 14.87, "interband_onset_eV": null, "reflectance_percent": {"450 nm": 54, "550 nm": 56, "633 nm": 57, "650 nm": 56}, "permittivity_at_633_nm": {"ε1": 5.2, "ε2": 27}, "dip_in_reflectance": {"wavelength_nm": 410, "reflectance_percent": 52}, "interband_ε2": {"0.5 eV": 43, "0.75 eV": 30, "1 eV": 30, "1.25 eV": 31, "1.5 eV": 29, "2 eV": 27, "3 eV": 18, "5 eV": 11}, "colour_CIELAB": {"L*": 80, "a*": 0, "b*": 2, "C*": 2}, "sunlight_absorbed_by_an_opaque_piece_percent": 43, "daylight_through_a_10_nm_film_percent": 17, "width_of_hyperbolic_range_eV": 0.0, "absorption_of_a_small_sphere_in_water_um2_per_um3": {"400 to 700 nm": 11, "700 to 1350 nm": 4.1}, "mean_interband_ε2_from_800_to_2500_nm": 31}, "ground_state": {"method": "r²SCAN", "program": "dft", "energy_above_hull_meV_per_atom": 29, "magnetic_order": "none"}, "notes_on_the_results": {"notes": ["The free electrons' plasma energy is 3.77 eV (4.3 along a, 4.3 along b and 2.5 along c). The plasmon is given for light polarised along b, where the crystal conducts best. That polarisation's ε₁ first rises through zero at 1.08 eV, but with an ε₂ of 33 that is too damped to count as a plasmon. The lowest zero that is sharp, or has little loss, is the plasmon at 14.87 eV.", "For light polarised along b, the ε₂ of the transitions between bands is already over 1 at 0.3 eV, the lowest energy that is looked at, so no onset is given. A clear window, in which it stays under 1 just above the plasmon, is looked for only where the plasmon lies under 5 eV.", "At 633 nm, by axis, ε is 6.1 + 28i along a, −0.92 + 22i along b and 10 + 32i along c.", "The absorption of a small sphere of it in water has no strong, clear peak between 0.5 and 5 eV, but rises to 49 μm² per μm³ by 5 eV. The sphere's plasmon needs ε₁ near −3.5 and a small ε₂.", "From 2.38 eV to 3.17 eV, ε₁ is negative for one polarisation and positive for another, and that is the widest of several such stretches. But to count as hyperbolic it has to be larger in size than ε₂ in both, and no such range is 0.05 eV wide. Within that stretch it comes nearest at 2.47 eV, where ε is 0.03 + 22i along a, 2.1 + 22i along b and −2.7 + 26i along c."]}, "run_times": {"this_property": ["r²SCAN single point with independent-particle optics (14 atoms, 288 k-points, 144-point k-mesh for the optics, 188 bands, k·p interpolation between the k-points): 2.3 min on 4 vCPUs (AMD EPYC)."]}}